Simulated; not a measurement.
{"formula": "Cs3Ca2CdF9", "space_group": "P-3m1", "property": "electric field gradients and quadrupole couplings", "method": {"name": "r²SCAN", "program": "dft", "known_error": "In our tests on 74 crystals, 83 quadrupole couplings of various elements lay typically 10% from the measured ones, and within 25% four times in five, though small ones can be far off."}, "notes": ["The gradients are for atoms at rest. Vzz is the tensor's principal value of largest size. A coupling is the size of eQVzz/h, for the isotope's tabulated quadrupole moment Q (Stone, IAEA, INDC(NDS)-0833, 2021). A site's number counts its element's sites in the structure's order.", "The remaining notes are on the crystal's structure and ground state.", "The gap of a halide in r²SCAN is typically 25 to 35% too narrow, by our tests."], "structure": {"cell": {"a": 6.367, "c": 7.8}, "sites": [["Cs", "1a", 0, 0, 0], ["Cs", "2d", "1/3", "2/3", 0.3362], ["Ca", "2d", "1/3", "2/3", 0.8336], ["Cd", "1b", 0, 0, 0.5], ["F", "3e", 0.5, 0, 0], ["F", "6i", 0.1661, 0.8339, 0.6661]], "relaxed_in": "r²SCAN", "starting_structure": "a calculated one from the Alexandria database"}, "values": {"sites": {"Cs1": {"Vzz_1e21_V_per_m2": -0.56, "asymmetry": 0.0, "isotope": "133Cs", "quadrupole_coupling_size_MHz": 0.047, "highest_NQR_line_MHz": 0.01}, "Cs2": {"Vzz_1e21_V_per_m2": 0.31, "asymmetry": 0.0, "isotope": "133Cs", "quadrupole_coupling_size_MHz": 0.025, "highest_NQR_line_MHz": 0.005}, "Ca": {"Vzz_1e21_V_per_m2": 0.0}, "Cd": {"Vzz_1e21_V_per_m2": 0.0}, "F1": {"Vzz_1e21_V_per_m2": 1.29, "asymmetry": 0.01}, "F2": {"Vzz_1e21_V_per_m2": 4.98, "asymmetry": 0.0}}}, "ground_state": {"method": "r²SCAN", "program": "dft", "energy_above_hull_meV_per_atom": 0, "magnetic_order": "none"}, "notes_on_the_results": {"notes": ["At Ca and Cd, Vzz is under 0.005 in size, and is counted as zero."]}, "run_times": {"this_property": ["r²SCAN single point with electric field gradients (15 atoms, 144 k-points): 23 s on 4 vCPUs (Intel Xeon)."]}}